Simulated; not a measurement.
{"formula": "Ba5AgSi2", "space_group": "I4/mcm", "property": "Bader charges", "method": {"name": "r²SCAN, with Bader's analysis of the density", "program": "our DFT code", "known_error": "In our tests on over 100 crystals, our DFT code's and VASP's mean charges of an element differed by 0.01 e in the median, and by about 0.3 e at most, in perchlorates, where our DFT code's match a calculation with all the electrons."}, "notes": ["A Bader charge is not an oxidation state: in a salt it's usually smaller, and in an alloy it also counts how the atoms share the space.", "Our own script averages the atoms' charges, and gives any maximum of the density on a bond between two like atoms of a non-metal or metalloid to those atoms.", "Electrons between the atoms, as in an electride, count as an atom's unless the density has a maximum there."], "caution": "The crystal's structure or ground state is in some doubt; see the notes after the results.", "structure": {"cell": {"a": 8.562, "c": 17.257}, "sites": [["Ba", "4c", 0, 0, 0], ["Ba", "16l", 0.1765, 0.6765, 0.1361], ["Ag", "4a", 0, 0, 0.25], ["Si", "8h", 0.3985, 0.8985, 0]], "relaxed_in": "r²SCAN", "starting_structure": "a calculated one from the Alexandria database"}, "values": {"mean_charges_e": {"Ba": 0.99, "Ag": -1.62, "Si": -1.62}, "mean_basin_volumes_Å3": {"Ba": 36.1, "Ag": 54.2, "Si": 39.2}, "electrons_outside_the_atoms_per_formula_unit": 0.1}, "ground_state": {"method": "r²SCAN", "program": "our DFT code", "energy_above_hull_meV_per_atom": 51, "magnetic_order": "ferromagnetic", "kind_of_order_is_decided_in_this_method": false}, "notes_on_the_results": {"notes": ["The density has maxima away from the nuclei, whose 0.10 electrons per formula unit belong to no atom.", "The remaining notes are on the crystal's structure and ground state.", "The magnetic order is undecided, since the lowest states are too close to rank with confidence. DFT often gives a metal weak moments that the real one lacks, so this one's may not be real."]}, "run_times": {"this_property": ["Our DFT code, r²SCAN single point with Bader charges (16 atoms, 147 k-points, spin-polarised): 52 s on 16 vCPUs (AMD EPYC)."]}}